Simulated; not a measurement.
{"film": "amorphous SiOₓ with x = 1.75", "guest": "Al", "charge": "+1", "method": "Plane-wave PAW DFT in our DFT code, at Γ, in fixed periodic cells with one added atom of the guest. Many starts were proposed by a learned potential, and r²SCAN found every structure here, with a cutoff of 330 eV, coarse grids and a held total spin. Energies are single points at those structures, with a free spin and the program's search for lower electronic states, in r²SCAN, r²SCAN+rVV10 and PBEsol at 570 eV, and in HSE06 and DD-PBE0 at 510 eV. (The cutoffs are smooth, and the program's warnings quote their upper ends, 10% higher.) Another method may prefer another site, spin or path than r²SCAN's. DD-PBE0 is PBE0 with 1/ε∞ of exact exchange, here 0.43. A full shell with a wide gap was tested for a magnetic state only in r²SCAN. There is no spin–orbit coupling, and no thermal or zero-point term. A cell's highest filled and lowest empty Kohn–Sham levels are given where they lie at the guest, shifted for its images, which can put them outside the gap.", "cells": "The film is modelled by 5 periodic cells, with no surface, which were chosen from 12 for a low energy and a wide gap. Each was built from chosen groups, with no dangling bond, by Wooten, Winer and Weaire's bond switching on our own rough springs, at a chosen 2.2 g/cm³, so its chemistry is assumed, and a deposited film has more defects. The learned potential PET-MAD-S 1.6 then relaxed each, with or without a brief anneal, and kept whichever of 30 or more local disturbances lowered it, and r²SCAN+rVV10 relaxed it to zero stress. This record uses 2 of them.", "check_against_measurements": "This film and charge haven't been checked. In the method's main check, which it missed, singly charged ions' barriers in SiO₂ and As₂Se₃ were about a quarter too low. Six looser comparisons were from 56% too low to 31% too high, and four disputed or doubtful measurements were missed by factors of 2 to 9.", "known_errors": "Cells' barriers scatter by a median 21% of their mean. A missed chain leaves a barrier too high, and a missed site too low. Searched twice as hard from another seed, 11 barriers under 2.8 eV moved by a mean of 7% (37% at worst). Higher ones are usually too high: 11 moved by a mean of 12% (39% at worst), mostly downwards. The RPA, at r²SCAN's structures, differed from 113 full shells' barriers by a mean of 4%, and VASP's r²SCAN from 14 barriers by 1%. In cells four times as large, 9 barriers at charge +1 moved by a mean of 1.4%, and 3 other saddles weren't found again. Real films have rarer and deeper traps, and other defects, than a few small cells do.", "film_alone": {"atoms_in_a_cell": {"Si": 40, "O": 70}, "density_g_per_cm3": 2.28, "r²SCAN_permittivity_at_Γ_as_a_median_of_three_cells": {"static": 4.16, "optical": 2.35}, "gap_at_Γ_eV": {"r²SCAN": 4.88, "r²SCAN+rVV10": 4.83, "PBEsol": 4.38, "HSE06": 5.78, "DD-PBE0": 8.06}}, "definitions": "A cell's barrier is the highest top on the lowest chain of hops found that takes the guest from its lowest site to a site at least 10 Å away, and counts from the lowest site. The search, in r²SCAN, pulled the guest from the low sites in many directions, ran elastic bands between some of them, converged the saddles that mattered, and relaxed to both sides of each. The other methods were run only at the first site and r²SCAN's one or two highest tops, so they can miss their own highest. It's that atom's own barrier, with no field and no other defect. The charge is the whole cell's, and the barrier has no correction for its images. The film's strain energy is that of its atoms as they stand, with the guest taken away, over the untouched film. Its lasting change compares the last site with the first, each emptied and relaxed. Two of the film's atoms count as bonded up to 0.33 Å over their covalent radii's sum, unless both are Si, Ge, B or P and they share two or more N, O or C neighbours. A bond is listed as broken or made only if their distance also changes by over 0.5 Å, and a metal's contacts with metals, Si or Ge aren't listed.", "this_charge's_mean_energy_over_the_stablest_at_mid-gap_eV": {"r²SCAN": 0.0, "HSE06": 0.0}, "mean_barrier_eV": {"r²SCAN": 2.2, "r²SCAN+rVV10": 2.16, "PBEsol": 1.9, "HSE06": 2.13, "DD-PBE0": 2.22}, "methods_spread_percent_of_r²SCAN's": 15, "methods_agree_on_the_cells'_order": true, "rates": {"about": "log₁₀ of the rate a second of such a move, from each method's mean barrier, with an assumed prefactor of 10¹³ a second, no field, and the film and the charge unchanged. An error of 0.2 eV is 1.5 powers of ten at 400 °C.", "100 °C": {"r²SCAN": -16.7, "r²SCAN+rVV10": -16.2, "PBEsol": -12.7, "HSE06": -15.8, "DD-PBE0": -17.0, "r²SCAN's_slowest_and_fastest_cells": [-22.5, -11.0]}, "400 °C": {"r²SCAN": -3.5, "r²SCAN+rVV10": -3.2, "PBEsol": -1.2, "HSE06": -2.9, "DD-PBE0": -3.6, "r²SCAN's_slowest_and_fastest_cells": [-6.7, -0.3]}}, "by_cell": {"cell 1": {"search": "159 pulls and 15 bands met 49 sites and 6 converged saddles, in 4,997 force calls, of which the last 3,672 gained little or nothing.", "barrier_eV": {"r²SCAN": 1.77, "r²SCAN+rVV10": 1.73, "PBEsol": 1.57, "HSE06": 1.7, "DD-PBE0": 1.76, "RPA on r²SCAN's orbitals, at Γ only, with a screening cutoff of 400 eV": 1.74}, "r²SCAN": {"lowest_site": {"film's_bonds_changed": {"broken": {"Si–O": 1}}, "neighbours_Å": "O 1.69, O 1.90, O 1.94, Si 2.39", "cell's_moment_μB": 0, "film's_strain_energy_eV": 6.53, "atoms_within_3.6_Å_of_the_guest_xyz": "O -0.25 0.49 1.60; O -1.09 1.36 -0.75; O -1.17 -1.51 -0.32; Si 2.19 -0.94 0.16; O 1.18 2.41 -0.17; Si -0.28 2.86 -0.70; O 1.84 -1.86 1.46; Si -2.79 -1.10 0.09; Si -2.79 1.07 -0.65; Si -0.48 -3.13 -0.45; Si -0.20 0.34 3.19; O 3.39 0.08 0.53; O 2.72 -1.98 -0.98; O -2.90 -1.21 1.70"}, "highest_top": {"distance_from_the_lowest_site_Å": 7.0, "film's_bonds_changed_since_then": {"made": {"Si–O": 1}}, "neighbours_Å": "O 1.99, O 2.12", "cell's_moment_μB": 0, "highest_filled_level": {"over_the_film's_valence_edge_eV": 0.05, "share_on_the_guest": 0.64}, "lowest_empty_level": {"over_the_film's_valence_edge_eV": 3.41, "share_on_the_guest": 0.63}, "film's_strain_energy_eV": 0.98, "atoms_within_3.6_Å_of_the_guest_xyz": "O -0.58 -1.13 -1.53; O -0.33 1.26 -1.68; Si -1.17 0.10 -2.52; O 2.00 1.40 1.56; O 0.47 -0.43 2.86; O -0.60 -2.61 1.62; Si 0.98 1.12 2.81; Si 0.08 -2.57 -2.09; Si 0.58 -2.03 2.58; Si -0.06 2.91 -1.68; O 0.38 3.37 -0.21; O -0.25 2.17 2.72; O 1.07 -3.23 -1.04; O 1.99 -2.31 1.84"}, "hops": [{"top_eV": 1.71, "neighbours_at_the_top_Å": "O 1.94, O 1.96, O 1.99", "next_site_eV": 1.05, "neighbours_there_Å": "O 2.06, O 2.28", "guest_moves_Å": 6.4, "film's_largest_move_Å": 1.1, "lesser_sites_passed": 2}, {"top_eV": 1.77, "neighbours_at_the_top_Å": "O 1.99, O 2.12", "next_site_eV": 1.05, "neighbours_there_Å": "O 1.99", "guest_moves_Å": 8.0, "film's_largest_move_Å": 0.4, "lesser_sites_passed": 5}], "film's_bonds_changed_at_the_end": {"made": {"Si–O": 1}}, "lasting_change_in_the_film_eV": 0.0}}, "cell 2": {"search": "130 pulls and 22 bands met 57 sites and 10 converged saddles, in 5,002 force calls, of which the last 3,870 gained little or nothing.", "barrier_eV": {"r²SCAN": 2.63, "r²SCAN+rVV10": 2.6, "PBEsol": 2.23, "HSE06": 2.56, "DD-PBE0": 2.68}, "r²SCAN": {"lowest_site": {"film's_bonds_changed": {"broken": {"Si–O": 1}}, "neighbours_Å": "O 1.69, O 1.91, O 1.92, Si 2.40", "cell's_moment_μB": 0, "film's_strain_energy_eV": 7.08, "atoms_within_3.6_Å_of_the_guest_xyz": "O 1.24 1.10 -0.29; O -0.46 0.15 1.85; O -1.58 1.10 -0.06; Si 0.14 -2.20 -0.96; Si -1.88 1.03 1.61; Si 1.61 1.47 -1.80; O 0.56 0.68 -2.78; O 2.14 -0.26 1.99; Si 0.79 -0.44 2.87; O -1.31 -2.86 -0.68; O 0.29 -2.15 -2.58; Si -2.40 2.00 -1.30; O 1.38 -3.14 -0.44"}, "highest_top": {"distance_from_the_lowest_site_Å": 1.5, "film's_bonds_changed_since_then": {"made": {"Si–O": 1}}, "neighbours_Å": "O 1.99, O 2.00, O 2.16", "cell's_moment_μB": 0, "highest_filled_level": {"over_the_film's_valence_edge_eV": 0.66, "share_on_the_guest": 0.55}, "film's_strain_energy_eV": 2.15, "atoms_within_3.6_Å_of_the_guest_xyz": "O 1.53 0.47 -1.18; O 0.39 1.13 1.60; O -0.71 2.00 -0.39; Si 1.59 -1.18 -1.68; Si -0.88 2.17 1.27; O 0.25 -2.01 -2.01; O -2.96 -0.46 -0.10; Si 1.78 0.58 2.42; O -2.30 1.48 1.57; O 1.49 -0.97 2.76; O 3.06 0.82 1.46; Si 2.28 1.71 -2.08; O 2.75 -2.05 -0.96"}, "hops": [{"top_eV": 2.63, "neighbours_at_the_top_Å": "O 1.99, O 2.00, O 2.16", "next_site_eV": 0.73, "neighbours_there_Å": "O 2.08, O 2.16", "guest_moves_Å": 6.5, "film's_largest_move_Å": 1.7, "lesser_sites_passed": 2}, {"top_eV": 1.1, "neighbours_at_the_top_Å": "O 2.12", "next_site_eV": 0.82, "neighbours_there_Å": "O 2.24, O 2.34", "guest_moves_Å": 3.3, "film's_largest_move_Å": 0.4}, {"top_eV": 1.11, "top_is": "the highest point of a pull or a band, as no saddle converged", "neighbours_at_the_top_Å": "O 2.07", "next_site_eV": 0.59, "neighbours_there_Å": "O 2.11, O 2.19", "guest_moves_Å": 1.7, "film's_largest_move_Å": 0.2}], "film's_bonds_changed_at_the_end": {"made": {"Si–O": 1}}, "lasting_change_in_the_film_eV": 0.0}}}, "run_times": ["further relaxations at one charge, in r²SCAN at the searches' cutoff, in our DFT code, 2 runs (111 atoms): 1,206 to 1,467 s each on 8 vCPUs (AMD EPYC).", "a stretch of the search for hops, in r²SCAN at the searches' cutoff, in our DFT code, 4 runs (111 atoms): 3,164 to 7,601 s each on 8 vCPUs (AMD EPYC).", "single points in r²SCAN, with the search for lower states, in our DFT code, 4 runs (110 to 111 atoms): 232 to 487 s each on 8 vCPUs (AMD EPYC, Intel Xeon).", "single points in r²SCAN, then r²SCAN+rVV10, then PBEsol, with the search for lower states, in our DFT code, 5 runs (111 atoms): 103 to 136 s each on 8 vCPUs (AMD EPYC, Intel Xeon).", "single points in HSE06, then DD-PBE0, with the search for lower states, in our DFT code, 5 runs (111 atoms): 13 to 23 s each on one H200.", "relaxations of the film with the guest taken out, in r²SCAN at the searches' cutoff, in our DFT code, 2 runs (110 atoms): 176 to 231 s each on 4 vCPUs (AMD EPYC).", "single point with r²SCAN, then the RPA, in our DFT code, 3 runs (111 atoms): 45 to 49 s each on one H200.", "bands that could complete a lower chain, in r²SCAN at the searches' cutoff, in our DFT code (111 atoms): 40 s on one H100."]}